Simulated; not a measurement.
{"formula": "Nb2Ni3Ge", "space_group": "P6_3/mmc", "property": "magnetic moments under pressure", "method": {"name": "r²SCAN, from cells of slightly less and more volume with the shape and atoms relaxed, at 0 K", "program": "dft", "known_error": "In our tests of r²SCAN on three strongly magnetic metals, the net moment's fall with pressure was within 12% of the measured one in two of them, but three times too small in YFe₂, and in 29 crystals whose d ln m/d ln V was 1 or more, another meta-GGA found no magnetic order in half, and typically differed by a factor of two in the rest."}, "notes": ["The remaining notes are on the crystal's structure and ground state.", "r²SCAN can give a metal moments that are too large, or that the real one lacks, and can choose the wrong order."], "values": {"log_moment_slope_with_log_volume": 0.95, "hydrostatic_bulk_modulus_GPa": 213}, "structure": {"cell": {"a": 4.885, "c": 7.726}, "sites": [["Nb", "4f", "1/3", "2/3", 0.0642], ["Ni", "6h", 0.8293, 0.6586, 0.25], ["Ge", "2a", 0, 0, 0]], "relaxed_in": "r²SCAN", "starting_structure": "a calculated one from the Materials Project"}, "ground_state": {"method": "r²SCAN", "program": "dft", "energy_above_hull_meV_per_atom": 26, "magnetic_order": "ferromagnetic"}, "notes_on_the_results": {"notes": ["With 2% less and more volume (steps of 0.02 in ln V), and the shape and atoms relaxed, in the same magnetic order, the pressure changes by +4.45 and −4.07 GPa, which is a bulk modulus of 213 GPa. Each 1% of volume changes a by 0.35% and c by 0.30%.", "The integral of the spin density's size, which is 0.58 μB per atom, changes by −1.95% when squeezed and by +1.84% when stretched, so d ln m/d ln V is 0.95. The net moment changes by −0.050 and +0.046 μB per formula unit."]}, "run_times": {"this_property": ["r²SCAN relaxation in a fixed cell, 5 runs (12 atoms, 700 k-points, spin-polarised): from 17 s (1 step) to 35 s (3 steps) on 16 vCPUs (Intel Xeon), summing to 2.1 min."]}}